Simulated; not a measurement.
{"material": "Ag(001) on LiYF₄(112) (scheelite structure)", "family": "metal films on oxides and halides", "design": {"metal": "Ag(001)", "substrate": "LiYF4(112)"}, "interface": "Ag(001) on LiYF₄(112) (scheelite structure)", "metal_structure": "fcc", "model": "A clean film on a clean face, at 0 K. It is strained to a common cell with at least six of its atoms to a layer, and never to a smaller one or a multiple of that, even where the two lattices match, so it usually meets the face at many different sites. The work of adhesion is the work to part them, or twice the metal's surface energy if that is less. The contact angle follows from it by the Young–Dupré equation.", "method": "r²SCAN+rVV10 with PAW at 450 eV, in the DFT code. The learned potential PET-MAD searched for the face's reconstruction and the film's placing, and DFT relaxed the lowest that it found, with the ceramic's lower half held and the film's outer layers rigid. There is no dipole correction. Each material's crystal and surface energy, and an insulator's band edges, were calculated once beforehand, and aren't among this design's timed runs.", "check_against_measurements": {"summary": "The work of adhesion was compared with published wetting, mostly read at second hand (Harding 1970, Ogino 1973, Li 1992, Gladkikh 2015, and others). Nearly all is of liquid drops, whose works were divided by 0.78, the median ratio of the liquids' measured tensions to the calculated surface energies. On 46 pairs, changes were 0.73 J/m² off, against 0.84 for predicting none, but changes of substrate alone were no better than predicting none, and Fe, Co and Ni on silica came out about 1 J/m² too low. So the least change is supported only for a change of metal. A single contact angle, fitted to all pairs, does better, at 0.60. Pairs that reacted in the laboratory were left out, though some are allowed here, such as Ti on MgO. The angle was not scored, and the height and the barrier are unchecked. Three pairs that were found later, on Y₂O₃ and BaTiO₃, were missed by 0.4 to 0.6 J/m², and leave those figures nearly as they are. Only 16 of the listed crystals were compared, so the rest are unchecked, as are films of Sb, Bi and compounds.", "properties": {"work of adhesion": {"bar": "missed, with an error in a change of 0.73 J/m² where at most 0.45 was allowed, and 73% of signs right where 80% were needed", "least_change_taken_as_resolved": "0.8 J/m²"}}, "failed": {"a work of adhesion's change between two substrates": "an error in a change of 0.68 J/m², against a bar of 0.45 and 0.60 for predicting no change"}}, "work_of_adhesion_J_per_m2": 0.41, "work_to_part_J_per_m2": 0.41, "work_to_part_before_sides_relax_J_per_m2": 0.44, "work_to_part_by_PET_MAD_J_per_m2": 0.27, "given_back_as_sides_relax_J_per_m2": {"film": 0.01, "ceramic": 0.02}, "contact_angle_degrees": 133, "metal_surface_energy_J_per_m2": 1.29, "ceramic_surface_energy_mean_of_both_faces_J_per_m2": 0.75, "first_layer_above_highest_ceramic_atom_angstrom": 2.28, "first_layer_to_nearest_ceramic_atom": {"Ag–F": {"least_angstrom": 2.55, "mean_angstrom": 2.94, "film_atoms": 17, "film_atoms_near_the_least": 8, "near_means_within_angstrom": 0.35}, "Ag–Li": {"least_angstrom": 3.48, "mean_angstrom": 3.94, "film_atoms": 17, "film_atoms_near_the_least": 9, "near_means_within_angstrom": 0.35}, "Ag–Y": {"least_angstrom": 3.58, "mean_angstrom": 4.02, "film_atoms": 17, "film_atoms_near_the_least": 8, "near_means_within_angstrom": 0.35}}, "in_the_top_angstrom_of_a_cell_of_the_bare_face": "4 F", "area_angstrom2": 140.8, "film_principal_strains": [0.0288, -0.0308], "angle_as_laid_between_film_shortest_in_plane_bond_and_face_shortest_repeat_degrees": 25.7, "k_mesh": [4, 1, 1], "electron_barrier_with_HSE06_edges_eV": 3.8, "ceramic_HSE06_gap_on_its_mesh_eV": 10.41, "barrier_range_over_the_middle_atoms_eV": 0.53, "barrier_definition": "The bulk's HSE06 conduction edge, lined up on the electrostatic potential at the slab's middle atoms, less the slab's r²SCAN+rVV10 Fermi level. The range is the span of those atoms' line-ups. That span is between single sites of a thin, relaxed slab, and isn't the mean's error. In 173 test designs the innermost atoms alone moved the mean by at most about 0.25 eV.", "bulk_HSE06_and_r2SCAN_edges_seconds_on_16_CPUs": 134, "crystals": ["LiYF₄ is indexed in I41/a, with a = 5.135 Å, c = 10.692 Å, as DFT relaxed it. It started from the Crystallography Open Database's entry 2001129, which PET-MAD relaxed first."], "structure_relaxed_by_PET_MAD": {"cell_angstrom": [[0.0, 6.462, 0.0], [-21.784, 0.0, 0.0], [0.0, 0.0, 27.831]], "elements": ["F", "F", "F", "F", "F", "F", "F", "F", "F", "F", "F", "F", "Li", "Li", "Li", "Li", "Li", "Li", "Y", "Y", "Y", "Y", "Y", "Y", "F", "F", "F", "F", "F", "F", "F", "F", "F", "F", "F", "F", "F", "F", "F", "F", "F", "F", "F", "F", "F", "F", "F", "F", "Li", "Li", "Li", "Li", "Li", "Li", "Y", "Y", "Y", "Y", "Y", "Y", "F", "F", "F", "F", "F", "F", "F", "F", "F", "F", "F", "F", "F", "F", "F", "F", "F", "F", "F", "F", "F", "F", "F", "F", "Li", "Li", "Li", "Li", "Li", "Li", "Y", "Y", "Y", "Y", "Y", "Y", "F", "F", "F", "F", "F", "F", "F", "F", "F", "F", "F", "F", "Ag", "Ag", "Ag", "Ag", "Ag", "Ag", "Ag", "Ag", "Ag", "Ag", "Ag", "Ag", "Ag", "Ag", "Ag", "Ag", "Ag", "Ag", "Ag", "Ag", "Ag", "Ag", "Ag", "Ag", "Ag", "Ag", "Ag", "Ag", "Ag", "Ag", "Ag", "Ag", "Ag", "Ag", "Ag", "Ag", "Ag", "Ag", "Ag", "Ag", "Ag", "Ag", "Ag", "Ag", "Ag", "Ag", "Ag", "Ag", "Ag", "Ag", "Ag", "Ag", "Ag", "Ag", "Ag", "Ag", "Ag", "Ag", "Ag", "Ag", "Ag", "Ag", "Ag", "Ag", "Ag", "Ag", "Ag", "Ag"], "positions_angstrom": [[-1.198, 0.809, 5.5], [-8.459, 0.809, 5.5], [-15.721, 0.809, 5.5], [-5.635, 1.029, 5.938], [-12.896, 1.029, 5.938], [-20.157, 1.029, 5.938], [-3.721, 5.167, 5.834], [-10.982, 5.167, 5.834], [-18.244, 5.167, 5.834], [-7.106, 4.51, 6.214], [-14.367, 4.51, 6.214], [-21.628, 4.51, 6.214], [-5.363, 5.692, 6.499], [-12.624, 5.692, 6.499], [-19.885, 5.692, 6.499], [-3.734, 2.269, 6.659], [-10.995, 2.269, 6.659], [-18.256, 2.269, 6.659], [-1.832, 5.529, 6.69], [-9.093, 5.529, 6.69], [-16.354, 5.529, 6.69], [-21.757, 2.245, 6.705], [-7.234, 2.245, 6.705], [-14.495, 2.245, 6.705], [-2.033, 3.228, 6.669], [-9.295, 3.228, 6.669], [-16.556, 3.228, 6.669], [-5.236, 2.961, 7.533], [-12.498, 2.961, 7.533], [-19.759, 2.961, 7.533], [-3.098, 0.779, 7.56], [-10.359, 0.779, 7.56], [-17.621, 0.779, 7.56], [-0.351, 0.409, 7.892], [-7.612, 0.409, 7.892], [-14.873, 0.409, 7.892], [-5.026, 5.452, 8.483], [-12.287, 5.452, 8.483], [-19.549, 5.452, 8.483], [-2.23, 5.169, 8.842], [-9.491, 5.169, 8.842], [-16.752, 5.169, 8.842], [-0.229, 3.07, 8.804], [-7.491, 3.07, 8.804], [-14.752, 3.07, 8.804], [-3.422, 2.619, 9.544], [-10.683, 2.619, 9.544], [-17.945, 2.619, 9.544], [-1.815, 3.574, 9.684], [-9.077, 3.574, 9.684], [-16.338, 3.574, 9.684], [0.0, 0.343, 9.683], [-7.261, 0.343, 9.683], [-14.523, 0.343, 9.683], [-5.446, 3.574, 9.684], [-12.707, 3.574, 9.684], [-19.969, 3.574, 9.684], [-3.631, 0.343, 9.683], [-10.892, 0.343, 9.683], [-18.153, 0.343, 9.683], [-5.658, 1.3, 9.884], [-12.919, 1.305, 9.859], [-20.18, 1.305, 9.871], [-1.595, 0.818, 10.62], [-8.865, 0.807, 10.629], [-16.115, 0.816, 10.628], [-6.864, 5.197, 10.547], [-14.119, 5.208, 10.545], [-21.372, 5.21, 10.538], [-4.076, 4.946, 10.922], [-11.329, 4.934, 10.917], [-18.584, 4.943, 10.915], [-1.447, 3.463, 11.518], [-8.754, 3.439, 11.53], [-15.998, 3.463, 11.528], [-5.981, 3.131, 11.845], [-13.238, 3.144, 11.843], [-20.472, 3.156, 11.844], [-3.846, 1.02, 11.894], [-11.14, 0.978, 11.879], [-18.375, 0.997, 11.882], [-7.096, 0.63, 12.73], [-14.322, 0.656, 12.752], [-21.568, 0.661, 12.728], [-5.466, 1.533, 12.598], [-12.671, 1.607, 12.69], [-19.933, 1.599, 12.653], [-3.707, 4.696, 12.833], [-10.974, 4.665, 12.826], [-18.218, 4.7, 12.815], [-1.843, 1.628, 12.723], [-9.164, 1.594, 12.731], [-16.392, 1.617, 12.722], [-21.767, 4.845, 12.664], [-7.279, 4.812, 12.672], [-14.524, 4.84, 12.665], [-2.002, 5.805, 13.085], [-9.304, 5.768, 13.102], [-16.539, 5.797, 13.099], [-5.368, 5.162, 13.606], [-12.614, 5.166, 13.601], [-19.848, 5.201, 13.598], [-3.3, 2.996, 13.574], [-10.704, 2.91, 13.548], [-17.913, 2.957, 13.536], [-0.526, 3.09, 13.904], [-7.886, 3.063, 13.908], [-15.098, 3.078, 13.904], [-24.492, 9.669, 16.114], [-23.185, 7.001, 16.161], [-21.923, 10.844, 16.219], [-27.047, 8.537, 16.186], [-25.743, 12.38, 16.127], [-30.873, 10.09, 16.16], [-29.576, 7.372, 16.167], [-28.286, 11.224, 16.191], [-33.43, 8.916, 16.113], [-32.13, 6.305, 16.135], [-37.296, 10.491, 16.2], [-35.997, 7.755, 16.138], [-34.692, 11.603, 16.117], [-39.855, 9.276, 16.094], [-38.557, 6.646, 16.138], [-42.431, 8.15, 16.177], [-41.129, 11.976, 16.098], [-23.841, 11.576, 18.201], [-22.552, 8.926, 18.203], [-21.253, 6.255, 18.214], [-26.378, 10.449, 18.195], [-25.102, 7.791, 18.198], [-30.239, 11.965, 18.207], [-28.952, 9.312, 18.2], [-27.66, 6.644, 18.225], [-32.8, 10.832, 18.177], [-31.514, 8.184, 18.197], [-36.63, 12.346, 18.203], [-35.347, 9.685, 18.168], [-34.07, 7.031, 18.184], [-39.216, 11.202, 18.18], [-37.924, 8.551, 18.188], [-41.749, 10.063, 18.182], [-40.48, 7.4, 18.174], [-24.464, 9.687, 20.294], [-23.183, 7.026, 20.294], [-21.901, 10.827, 20.294], [-27.027, 8.546, 20.294], [-25.746, 12.348, 20.294], [-30.871, 10.067, 20.294], [-29.59, 7.406, 20.294], [-28.308, 11.207, 20.294], [-33.434, 8.926, 20.294], [-32.153, 6.265, 20.294], [-37.278, 10.447, 20.294], [-35.997, 7.786, 20.294], [-34.715, 11.587, 20.294], [-39.841, 9.306, 20.294], [-38.56, 6.646, 20.294], [-42.404, 8.166, 20.294], [-41.122, 11.967, 20.294], [-23.823, 11.587, 22.331], [-22.542, 8.926, 22.331], [-21.261, 6.265, 22.331], [-26.386, 10.447, 22.331], [-25.105, 7.786, 22.331], [-30.23, 11.967, 22.331], [-28.949, 9.306, 22.331], [-27.668, 6.646, 22.331], [-32.793, 10.827, 22.331], [-31.512, 8.166, 22.331], [-36.638, 12.348, 22.331], [-35.356, 9.687, 22.331], [-34.075, 7.026, 22.331], [-39.2, 11.207, 22.331], [-37.919, 8.546, 22.331], [-41.763, 10.067, 22.331], [-40.482, 7.406, 22.331]]}, "structure_relaxed_by_DFT": {"cell_angstrom": [[0.0, 6.462, 0.0], [-21.784, 0.0, 0.0], [0.0, 0.0, 27.831]], "elements": ["F", "F", "F", "F", "F", "F", "F", "F", "F", "F", "F", "F", "Li", "Li", "Li", "Li", "Li", "Li", "Y", "Y", "Y", "Y", "Y", "Y", "F", "F", "F", "F", "F", "F", "F", "F", "F", "F", "F", "F", "F", "F", "F", "F", "F", "F", "F", "F", "F", "F", "F", "F", "Li", "Li", "Li", "Li", "Li", "Li", "Y", "Y", "Y", "Y", "Y", "Y", "F", "F", "F", "F", "F", "F", "F", "F", "F", "F", "F", "F", "F", "F", "F", "F", "F", "F", "F", "F", "F", "F", "F", "F", "Li", "Li", "Li", "Li", "Li", "Li", "Y", "Y", "Y", "Y", "Y", "Y", "F", "F", "F", "F", "F", "F", "F", "F", "F", "F", "F", "F", "Ag", "Ag", "Ag", "Ag", "Ag", "Ag", "Ag", "Ag", "Ag", "Ag", "Ag", "Ag", "Ag", "Ag", "Ag", "Ag", "Ag", "Ag", "Ag", "Ag", "Ag", "Ag", "Ag", "Ag", "Ag", "Ag", "Ag", "Ag", "Ag", "Ag", "Ag", "Ag", "Ag", "Ag", "Ag", "Ag", "Ag", "Ag", "Ag", "Ag", "Ag", "Ag", "Ag", "Ag", "Ag", "Ag", "Ag", "Ag", "Ag", "Ag", "Ag", "Ag", "Ag", "Ag", "Ag", "Ag", "Ag", "Ag", "Ag", "Ag", "Ag", "Ag", "Ag", "Ag", "Ag", "Ag", "Ag", "Ag"], "positions_angstrom": [[-1.198, 0.809, 5.5], [-8.459, 0.809, 5.5], [-15.721, 0.809, 5.5], [-5.635, 1.029, 5.938], [-12.896, 1.029, 5.938], [-20.157, 1.029, 5.938], [-3.721, 5.167, 5.834], [-10.982, 5.167, 5.834], [-18.244, 5.167, 5.834], [-7.106, 4.51, 6.214], [-14.367, 4.51, 6.214], [-21.628, 4.51, 6.214], [-5.363, 5.692, 6.499], [-12.624, 5.692, 6.499], [-19.885, 5.692, 6.499], [-3.734, 2.269, 6.659], [-10.995, 2.269, 6.659], [-18.256, 2.269, 6.659], [-1.832, 5.529, 6.69], [-9.093, 5.529, 6.69], [-16.354, 5.529, 6.69], [-21.757, 2.245, 6.705], [-7.234, 2.245, 6.705], [-14.495, 2.245, 6.705], [-2.033, 3.228, 6.669], [-9.295, 3.228, 6.669], [-16.556, 3.228, 6.669], [-5.236, 2.961, 7.533], [-12.498, 2.961, 7.533], [-19.759, 2.961, 7.533], [-3.098, 0.779, 7.56], [-10.359, 0.779, 7.56], [-17.621, 0.779, 7.56], [-0.351, 0.409, 7.892], [-7.612, 0.409, 7.892], [-14.873, 0.409, 7.892], [-5.026, 5.452, 8.483], [-12.287, 5.452, 8.483], [-19.549, 5.452, 8.483], [-2.23, 5.169, 8.842], [-9.491, 5.169, 8.842], [-16.752, 5.169, 8.842], [-0.229, 3.07, 8.804], [-7.491, 3.07, 8.804], [-14.752, 3.07, 8.804], [-3.422, 2.619, 9.544], [-10.683, 2.619, 9.544], [-17.945, 2.619, 9.544], [-1.815, 3.574, 9.684], [-9.077, 3.574, 9.684], [-16.338, 3.574, 9.684], [0.0, 0.343, 9.683], [-7.261, 0.343, 9.683], [-14.523, 0.343, 9.683], [-5.446, 3.574, 9.684], [-12.707, 3.574, 9.684], [-19.969, 3.574, 9.684], [-3.631, 0.343, 9.683], [-10.892, 0.343, 9.683], [-18.153, 0.343, 9.683], [-5.654, 1.304, 9.799], [-12.915, 1.308, 9.783], [-20.176, 1.308, 9.792], [-1.599, 0.826, 10.583], [-8.87, 0.813, 10.592], [-16.118, 0.821, 10.593], [-6.862, 5.193, 10.527], [-14.117, 5.205, 10.521], [-21.365, 5.208, 10.52], [-4.061, 4.94, 10.888], [-11.32, 4.928, 10.886], [-18.57, 4.938, 10.883], [-1.418, 3.457, 11.486], [-8.737, 3.431, 11.497], [-15.982, 3.456, 11.497], [-5.971, 3.12, 11.818], [-13.228, 3.141, 11.811], [-20.45, 3.155, 11.819], [-3.853, 1.015, 11.856], [-11.148, 0.961, 11.84], [-18.379, 0.992, 11.848], [-7.094, 0.644, 12.68], [-14.304, 0.671, 12.705], [-21.551, 0.68, 12.675], [-5.422, 1.57, 12.725], [-12.604, 1.675, 12.805], [-19.873, 1.655, 12.779], [-3.681, 4.723, 12.823], [-10.964, 4.677, 12.817], [-18.196, 4.708, 12.805], [-1.837, 1.635, 12.711], [-9.164, 1.596, 12.714], [-16.383, 1.62, 12.713], [-21.745, 4.856, 12.665], [-7.266, 4.817, 12.669], [-14.508, 4.848, 12.659], [-1.986, 5.809, 13.02], [-9.298, 5.767, 13.033], [-16.527, 5.797, 13.035], [-5.345, 5.208, 13.513], [-12.598, 5.182, 13.55], [-19.821, 5.233, 13.532], [-3.324, 2.993, 13.498], [-10.761, 2.886, 13.449], [-17.943, 2.937, 13.469], [-0.514, 3.091, 13.856], [-7.897, 3.066, 13.861], [-15.091, 3.085, 13.855], [-24.486, 9.66, 16.115], [-23.186, 7.0, 16.139], [-21.921, 10.842, 16.208], [-27.044, 8.529, 16.174], [-25.744, 12.377, 16.132], [-30.873, 10.085, 16.165], [-29.583, 7.369, 16.145], [-28.292, 11.226, 16.188], [-33.421, 8.9, 16.124], [-32.134, 6.295, 16.122], [-37.295, 10.48, 16.191], [-35.993, 7.752, 16.145], [-34.697, 11.594, 16.121], [-39.85, 9.266, 16.099], [-38.553, 6.648, 16.127], [-42.424, 8.141, 16.169], [-41.131, 11.976, 16.1], [-23.842, 11.572, 18.171], [-22.55, 8.919, 18.176], [-21.258, 6.255, 18.186], [-26.382, 10.446, 18.163], [-25.101, 7.787, 18.174], [-30.238, 11.964, 18.182], [-28.95, 9.301, 18.173], [-27.664, 6.645, 18.195], [-32.799, 10.83, 18.152], [-31.51, 8.172, 18.172], [-36.635, 12.339, 18.178], [-35.347, 9.68, 18.149], [-34.07, 7.02, 18.166], [-39.22, 11.198, 18.15], [-37.922, 8.547, 18.168], [-41.755, 10.059, 18.154], [-40.48, 7.395, 18.158], [-24.465, 9.683, 20.232], [-23.183, 7.022, 20.232], [-21.902, 10.823, 20.232], [-27.028, 8.542, 20.232], [-25.746, 12.344, 20.232], [-30.872, 10.063, 20.232], [-29.59, 7.402, 20.232], [-28.309, 11.203, 20.232], [-33.434, 8.923, 20.232], [-32.153, 6.262, 20.232], [-37.279, 10.443, 20.232], [-35.997, 7.782, 20.232], [-34.716, 11.584, 20.232], [-39.842, 9.303, 20.232], [-38.56, 6.642, 20.232], [-42.404, 8.162, 20.232], [-41.123, 11.964, 20.232], [-23.824, 11.584, 22.27], [-22.542, 8.923, 22.27], [-21.261, 6.262, 22.27], [-26.387, 10.443, 22.27], [-25.105, 7.782, 22.27], [-30.231, 11.964, 22.27], [-28.95, 9.303, 22.27], [-27.668, 6.642, 22.27], [-32.794, 10.823, 22.27], [-31.512, 8.162, 22.27], [-36.638, 12.344, 22.27], [-35.357, 9.683, 22.27], [-34.075, 7.022, 22.27], [-39.201, 11.204, 22.27], [-37.919, 8.542, 22.27], [-41.764, 10.063, 22.27], [-40.482, 7.402, 22.27]]}, "run_times": ["search of a film's placings with PET-MAD (176 atoms): 202 s on 16 vCPUs (AMD EPYC).", "r²SCAN+rVV10 relaxation of a slab, 5 runs (68 to 176 atoms): 43 to 252 s each on 16 vCPUs (AMD EPYC).", "r²SCAN+rVV10 levels of a slab (176 atoms): 80 s on 16 vCPUs (AMD EPYC)."]}